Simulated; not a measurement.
{"material": "amorphous Ti₅₈Hf₃₇Ge₅ oxide", "nominal_atomic_percent": {"Ge": 1.67, "Hf": 12.33, "O": 66.67, "Ti": 19.33}, "how_its_cells_were_made": "The learned potential PET-MAD-S 1.6 cooled 6 melts of about 100 atoms (starting temperature 3600 to 4200 K) at 79 to 91 K/ps, with its pressure corrected to DFT's, to 45% of their starting temperature, and then to 300 K in a few ps. VASP, in r²SCAN+rVV10 without spin, then relaxed each glass's atoms and volume at 0 K. Springs kept the hot anions from pairing. So fast a quench leaves more disorder than a real glass has, and the composition may really crystallise or unmix.", "cell": "Number 3 of 6. One cell's values scatter about the glass's.", "atoms_in_the_cell": {"Ge": 2, "Hf": 12, "O": 66, "Ti": 19}, "structure": {"method": "A learned potential's quench, last relaxed in r²SCAN+rVV10 by our DFT code.", "cubic_cell_side_angstrom": 10.728, "positions_angstrom": {"Ge": [[7.81, 6.94, 0.07], [4.07, 8.27, 5.3]], "Hf": [[6.82, 9.84, 7.15], [8.33, 4.27, 1.64], [1.97, 5.06, 8.95], [1.71, 8.8, 0.03], [9.73, 1.06, 2.67], [7.45, 10.02, 1.12], [1.21, 1.2, 9.17], [5.56, 6.63, 2.57], [10.22, 9.36, 7.96], [4.99, 10.58, 9.7], [1.48, 0.07, 5.47], [8.67, 1.33, 9.69]], "O": [[5.23, 10.46, 3.74], [0.19, 4.87, 7.92], [2.73, 9.32, 5.5], [1.34, 2.21, 5.76], [9.54, 3.03, 2.62], [0.13, 4.69, 4.7], [0.84, 2.0, 2.18], [1.41, 0.13, 0.2], [6.48, 3.59, 2.14], [10.58, 9.41, 5.95], [8.4, 8.52, 0.23], [0.22, 10.5, 3.75], [5.93, 5.76, 4.29], [3.76, 1.43, 6.09], [5.34, 10.59, 1.01], [2.82, 9.61, 1.85], [5.47, 2.2, 10.6], [8.65, 6.22, 6.04], [6.24, 8.55, 2.04], [0.5, 4.67, 10.38], [10.11, 10.72, 9.35], [8.03, 4.59, 3.84], [2.21, 3.63, 3.77], [6.62, 6.72, 9.54], [5.67, 8.93, 8.68], [8.3, 5.01, 8.37], [10.29, 2.49, 9.05], [6.87, 3.18, 5.86], [7.11, 0.06, 9.96], [4.25, 5.11, 2.43], [3.76, 6.27, 8.53], [2.62, 0.87, 3.83], [10.0, 5.39, 2.35], [1.6, 5.19, 1.92], [4.27, 7.93, 3.55], [4.8, 3.38, 8.04], [6.52, 0.78, 5.74], [9.08, 0.65, 0.83], [2.13, 3.03, 8.98], [9.67, 7.49, 3.89], [4.98, 2.45, 3.61], [8.32, 8.43, 7.78], [0.35, 7.94, 1.24], [5.62, 0.74, 7.96], [3.52, 4.35, 10.44], [7.9, 9.47, 5.26], [3.59, 6.67, 5.77], [8.46, 3.25, 10.59], [1.16, 0.11, 7.53], [8.71, 1.25, 4.5], [7.26, 6.12, 1.54], [4.54, 3.85, 5.51], [7.03, 1.05, 2.43], [4.59, 6.89, 0.63], [8.55, 9.94, 2.92], [8.35, 0.76, 7.56], [5.97, 5.97, 7.05], [3.36, 0.98, 9.37], [0.74, 8.37, 9.04], [9.69, 3.08, 6.47], [3.65, 8.92, 10.0], [2.03, 6.63, 10.62], [3.57, 1.8, 1.51], [5.5, 8.83, 6.05], [9.21, 5.86, 10.66], [2.4, 4.64, 6.94]], "Ti": [[6.17, 3.99, 4.22], [4.03, 2.76, 9.55], [9.57, 9.16, 4.38], [5.51, 1.99, 1.77], [4.6, 9.49, 2.43], [3.34, 2.47, 4.53], [5.29, 2.1, 6.68], [0.27, 6.19, 0.92], [7.05, 0.05, 4.15], [9.29, 5.75, 4.46], [8.34, 2.02, 6.12], [7.61, 6.44, 7.56], [4.24, 5.31, 6.72], [9.71, 4.29, 9.31], [0.71, 3.82, 6.29], [2.24, 0.76, 1.94], [4.77, 7.43, 9.51], [3.27, 5.52, 1.03], [0.65, 3.89, 2.91]]}}, "density": {"method": "The volume that VASP's r²SCAN+rVV10 gave after the learned potential's quench.", "known_error": "It was 4% from the measured density (root mean square) in 45 oxide glasses and dense films.", "g_per_cm3": 5.72}, "thermal_conductivity": {"method": "Calculated by the harmonic theory of Allen and Feldman, in r²SCAN+rVV10 without spin, by our plane-wave PAW DFT code. That relaxed the cell's atoms again at its volume, to 0.003 eV/Å, and found its force constants by perturbation theory, at 500 eV and Γ. They were interpolated to 4×4×4 wavevectors, with the long-ranged forces of the Born charges. A mode's diffusivity sums its couplings to the others by the heat flux, and we gave that sum's delta function a Gaussian's standard deviation of 1.2 meV, which is four spacings of the lower half of the modes. The modes have Bose–Einstein statistics, and the structure is frozen at every temperature. Anharmonicity, the long free paths of sound waves, any electrons' heat and a film's interfaces are left out.", "known_error": "It usually reads low, and it failed its check on films. For about 55 bulk oxide glasses at room temperature, it gave a median 0.8 of the measured value, and 0.65 to 1.1 for eight in ten. About a quarter of those were measured as diffusivities, which we multiplied by our own heat capacities. For 19 oxide and nitride films the median was 0.8 too, but that range was 0.5 to 1.6, and it predicted the changes between one laboratory's films no better than assuming none. In–Zn and In–Ga–Zn oxides read 0.45 to 0.75, and no oxide of Hf or Zr could be checked. Other temperatures are nearly unchecked, and the cold values can be much lower still, as Si₃N₄'s was at 100 K.", "at_300_k_w_per_m_k": 0.902, "along_x_y_and_z_at_300_k_w_per_m_k": [0.99, 0.809, 0.906], "by_temperature_w_per_m_k": {"100 K": 0.403, "150 K": 0.584, "200 K": 0.722, "250 K": 0.825, "300 K": 0.902, "400 K": 1.0, "500 K": 1.06, "600 K": 1.09}}, "dielectric_response": {"method": "Perturbation theory in r²SCAN+rVV10 by our DFT code, on a shifted 2×2×2 mesh, with the ions' part from the harmonic modes at Γ. One soft mode can dominate that part in a cell.", "known_error": "These weren't themselves checked against measurements. In 356 oxide cells both constants were a median 2% above those of a method in VASP, whose static constant erred by about 25% against measured oxides. That one was 1.6 to 1.8 times too high for five of nine films with much La or Zr, and only 0.4 to 0.6 of the four highest measured constants, those of Nb₂O₅, SrTa₂O₆, LaLuO₃ and a bismuth borate.", "electronic_dielectric_constant": 4.67, "static_dielectric_constant": 19.1, "mean_born_charges_e": {"Ge": 3.98, "Hf": 5.12, "O": -2.49, "Ti": 5.01}}, "run_times": ["r²SCAN+rVV10 relaxation, perturbation theory with a field and Allen–Feldman sums in our DFT code (99 atoms): 703 s on 16 vCPUs (AMD EPYC)."]}